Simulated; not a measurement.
{"formula": "K2LiTl3Cl6", "space_group": "C2/m", "property": "effective masses", "method": {"name": "r²SCAN+rVV10 without spin–orbit coupling or phonons, as the bare bands' conductivity masses, averaged over each edge's carriers at 300 K", "program": "The DFT code and BoltzTraP2 26.3.1", "known_error": "Without spin–orbit coupling, masses in compounds of Tl, Pb, Bi, Po or At can be far off, and in our tests on two lead chalcogenides were about four times the measured ones or more."}, "notes": ["A carrier's mass is the harmonic mean over directions.", "The distance to the next band is the least at one k-point, among the states within 0.1 eV of the edge.", "Spin–orbit coupling on its heavy atoms can change the masses markedly.", "Coordinates of k are in the reciprocal axes of the conventional cell.", "The remaining notes are on the crystal's structure and ground state.", "Without spin–orbit coupling, the gap in r²SCAN+rVV10 of a halide of Tl or Pb is typically about 10% too narrow.", "With spin–orbit coupling a gap in r²SCAN+rVV10 is usually too narrow, so it needn't be nearer the real one than the gap without."], "values": {"electron_mass_mₑ": 0.82, "electron_masses_by_direction_mₑ": {"at 6° from [10−1]": 0.59, "along b": 0.84, "at 5° from [101]": 1.2}, "electron_density_of_states_mass_mₑ": 0.85, "effective_density_of_conduction_states_at_300_K_per_cm3": 2e+19, "conduction_bottom_at": "zone-boundary point k = (0, 1, 0)", "distance_to_the_next_conduction_band_eV": 0.47, "hole_mass_mₑ": 1.6, "hole_masses_by_direction_mₑ": {"at 10° from [101]": 0.63, "at 10° from [10−1]": 5.5, "along b": 6.8}, "hole_density_of_states_mass_mₑ": 2.4, "effective_density_of_valence_states_at_300_K_per_cm3": 9.1e+19, "valence_top_at": "zone-boundary point k = (0, 0, 0.5)", "distance_to_the_next_valence_band_eV": 0.08}, "structure": {"cell": {"a": 7.496, "b": 12.65, "c": 7.587, "beta": 108.63}, "sites": [["K", "4g", 0, 0.3369, 0], ["Li", "2a", 0, 0, 0], ["Tl", "2d", 0, 0.5, 0.5], ["Tl", "4h", 0, 0.1773, 0.5], ["Cl", "4i", 0.2245, 0, 0.7509], ["Cl", "8j", 0.2127, 0.1454, 0.2092]], "relaxed_in": "r²SCAN+rVV10", "starting_structure": "a calculated one from the Alexandria database"}, "ground_state": {"method": "r²SCAN+rVV10", "program": "dft", "energy_above_hull_meV_per_atom": 48, "magnetic_order": "none"}, "run_times": {"this_property": ["r²SCAN+rVV10 single point with band energies, 5 runs (12 atoms, 3×3×3 k-mesh): from 8 s (bands at 55 k-points) to 16 s (bands at 320 k-points) on 16 vCPUs (Intel Xeon), summing to 68 s.", "BoltzTraP2, band interpolation and Boltzmann transport (12 atoms, 5 bands, 573 irreducible k-points): 5 s on 4 vCPUs (AMD EPYC).", "Together these used 18 vCPU-minutes."]}}